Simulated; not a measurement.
{"formula": "Ca3Rh6Sn5", "space_group": "Pmmn", "property": "Mössbauer parameters", "of": {"nucleus": "119Sn"}, "method": {"name": "r²SCAN", "program": "dft", "known_error": "In our tests its isomer shifts missed 27 measured ones by 0.12 mm/s on average, and its splittings were typically a quarter off, and too large for tin(II)."}, "notes": ["The parameters are for atoms at rest. Velocities are for the γ ray of 23.87 keV. The splitting has the sign of eQVzz, for the excited level's tabulated quadrupole moment Q of −132 mb (Stone, IAEA, INDC(NDS)-0833, 2021). A site's number counts its element's sites in the structure's order.", "The isomer shift is against CaSnO₃ or SnO₂, from the density at the nucleus by a straight line that is fitted to the measured shifts of 27 sites. How well it ranks similar crystals hasn't been tested.", "Spin–orbit coupling is left out, which can move the gradients at and beside Sn. In our tests it moved some heavy elements' by next to nothing, and Bi's in Bi₂Se₃ by over half."], "structure": {"origin_choice": 2, "cell": {"a": 4.315, "b": 13.53, "c": 9.917}, "sites": [["Ca", "2a", 0.25, 0.25, 0.2312], ["Ca", "4e", 0.25, 0.5806, 0.255], ["Rh", "2b", 0.25, 0.75, -0.0045], ["Rh", "2b", 0.25, 0.75, 0.5199], ["Rh", "4e", 0.25, 0.0831, 0.9976], ["Rh", "4e", 0.25, 0.5482, 0.594], ["Sn", "2a", 0.25, 0.25, 0.8596], ["Sn", "4e", 0.25, 0.132, 0.5061], ["Sn", "4e", 0.25, 0.5822, 0.8536]], "relaxed_in": "r²SCAN", "starting_structure": "a calculated one from the Alexandria database"}, "values": {"sites": {"Sn1": {"isomer_shift_mm_per_s": 1.98, "quadrupole_splitting_mm_per_s": -0.47, "Vzz_1e21_V_per_m2": 5.64, "asymmetry": 0.26, "Vzz_axis": "along c"}, "Sn2": {"isomer_shift_mm_per_s": 1.78, "quadrupole_splitting_mm_per_s": -1.72, "Vzz_1e21_V_per_m2": 20.7, "asymmetry": 0.1, "Vzz_axis": "at 86° to its shortest bond (to Rh)"}, "Sn3": {"isomer_shift_mm_per_s": 1.69, "quadrupole_splitting_mm_per_s": 0.62, "Vzz_1e21_V_per_m2": -7.48, "asymmetry": 0.0, "Vzz_axis": "towards a neighbouring Rh"}}, "mean_isomer_shift_mm_per_s": 1.79}, "ground_state": {"method": "r²SCAN", "program": "dft", "energy_above_hull_meV_per_atom": 13, "magnetic_order": "none"}, "notes_on_the_results": {"notes": ["By Löwdin's projections, Sn1's valence shell holds 1.47 s and 2.77 p electrons, of which the p orbital along the axis of Vzz holds 0.89 electrons, and the two across it 0.94 each on average; Sn2's valence shell holds 1.38 s and 2.76 p electrons, of which the p orbital along the axis of Vzz holds 0.82 electrons, and the two across it 0.97 each on average; Sn3's valence shell holds 1.36 s and 2.82 p electrons, of which the p orbital along the axis of Vzz holds 0.97 electrons, and the two across it 0.92 each on average. These counts move charge from anions to cations, so they compare only between sites with like neighbours, and to about 0.03 electron. In our tests an imbalance of under 0.2 electron followed the gradient poorly. In a few test crystals an s electron was worth about +3.6 mm/s of shift, and a p electron −0.4."]}, "run_times": {"this_property": ["r²SCAN single point with electric field gradients, 2 runs (28 atoms): 16 s (84 k-points) and 21 s (180 k-points) on 16 vCPUs (AMD EPYC).", "r²SCAN single point (28 atoms, 162 k-points): 35 s on 16 vCPUs (AMD EPYC).", "Together these used 19 vCPU-minutes."]}}